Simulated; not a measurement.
{"formula": "Na3PO4", "space_group": "Pmn2_1", "property": "band gap", "method": {"name": "HSE06, without phonons or spin–orbit coupling, but for the values that name the coupling", "program": "dft", "known_error": "In our tests on crystals other than halides to which it gave 4 to 6 eV, HSE06 missed 14 measured band gaps by 0.4 eV on average, nearly always too narrow, and 28 edges of absorption by as much, either way."}, "notes": ["Coordinates of k are in the reciprocal axes of the conventional cell."], "structure": {"cell": {"a": 6.812, "b": 5.873, "c": 5.418}, "sites": [["Na", "2a", 0, 0.1462, 0], ["Na", "4b", 0.2439, 0.3218, 0.4973], ["P", "2a", 0, 0.8186, 0.4886], ["O", "2a", 0, 0.0692, 0.5781], ["O", "2a", 0, 0.812, 0.2038], ["O", "4b", 0.1868, 0.6956, 0.5843]], "relaxed_in": "r²SCAN", "starting_structure": "a calculated one from the Materials Project"}, "values": {"band_gap_eV": 5.78, "gap_type": "indirect, but nearly direct", "valence_top_at": "zone-boundary point k = (0, 0.5, 0)", "conduction_bottom_at": "Γ", "least_direct_gap_eV": 5.8, "least_direct_gap_at": "Γ", "band_gap_with_spin_orbit_eV": 5.78}, "ground_state": {"method": "r²SCAN", "program": "dft", "energy_above_hull_meV_per_atom": 13, "band_gap_eV": 4.62, "magnetic_order": "none"}, "notes_on_the_results": {"notes": ["Spin–orbit coupling doesn't change the gap in r²SCAN on this structure, and so is taken not to change HSE06's.", "The remaining notes are on the crystal's structure and ground state.", "The crystal lies 13 meV per atom above another structure of this formula, one from the Materials Project in space group P-42_1c."]}, "run_times": {"this_property": ["HSE06 single point with band energies (16 atoms, 36 k-points, bands at 7 k-points): 21 s on 16 vCPUs (Intel Xeon).", "r²SCAN+SOC single point with band energies (16 atoms, 48 k-points, with a search for the band edges over many further k-points): 48 s on 16 vCPUs (Intel Xeon).", "Together these used 18 vCPU-minutes.", "Of these, the runs added for a study of the band edges with spin–orbit coupling (methods run: r²SCAN+SOC) used 13 vCPU-minutes.", "A calculation may also rest on runs that weren't added for it."]}}